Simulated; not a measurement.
{"formula": "Ca2BiSbO6", "space_group": "R-3", "property": "infrared spectrum", "method": {"name": "r²SCAN, from the harmonic vibrations at Γ and the Born charges", "program": "dft", "known_error": "In our tests of r²SCAN on 200 measured infrared and Raman lines of 41 crystals, half of the frequencies were within 1.6% and nine in ten within 7%, soft ones worst, but no intensity was compared with a measurement."}, "notes": ["By symmetry, the optical modes are 4Ag + 4Eg, seen in Raman spectra alone; and 5Au + 5Eu, seen in infrared spectra alone.", "Only a few kinds of bond are examined in naming a mode's motion, so it may also stretch others.", "The lines are at their harmonic, transverse frequencies. Stability away from Γ wasn't calculated. Intensities are areas, averaged over directions and for a mole of the formula as it's written. A relative one has the largest as 100, and is null where symmetry forbids the line. Brackets give the direction of the field that is absorbed. Only the main shares of the kinetic energy are given.", "The values leave out spin–orbit coupling.", "The remaining notes are on the crystal's structure and ground state.", "With spin–orbit coupling a gap in r²SCAN is usually too narrow, so it needn't be nearer the real one than the gap without."], "values": {"infrared_active_lines": 10, "strongest_line_cm-1": 362, "its_intensity_km_per_mol": 3176, "total_intensity_km_per_mol": 9741, "highest_polar_longitudinal_frequency_cm-1": 679, "lines": [{"frequency_cm-1": 123, "symmetry": "Au (∥ c)", "relative_intensity": 0, "raman_active": false, "kinetic_energy": "Bi 55%, Ca 27%"}, {"frequency_cm-1": 133, "symmetry": "Eu (⊥ c)", "relative_intensity": 38, "raman_active": false, "kinetic_energy": "Bi 50%, O 31%, Sb 18%"}, {"frequency_cm-1": 164, "symmetry": "Eg", "relative_intensity": null, "raman_active": true, "kinetic_energy": "O 77%, Ca 23%", "motion": "turns SbO₆ groups"}, {"frequency_cm-1": 165, "symmetry": "Ag", "relative_intensity": null, "raman_active": true, "kinetic_energy": "Ca 97%"}, {"frequency_cm-1": 170, "symmetry": "Au (∥ c)", "relative_intensity": 28, "raman_active": false, "kinetic_energy": "Ca 48%, O 47%"}, {"frequency_cm-1": 186, "symmetry": "Eu (⊥ c)", "relative_intensity": 11, "raman_active": false, "kinetic_energy": "O 50%, Ca 42%"}, {"frequency_cm-1": 256, "symmetry": "Eu (⊥ c)", "relative_intensity": 0, "raman_active": false, "kinetic_energy": "O 37%, Sb 30%, Ca 30%"}, {"frequency_cm-1": 266, "symmetry": "Eg", "relative_intensity": null, "raman_active": true, "kinetic_energy": "Ca 76%, O 24%"}, {"frequency_cm-1": 302, "symmetry": "Au (∥ c)", "relative_intensity": 7, "raman_active": false, "kinetic_energy": "O 91%", "motion": "bends SbO₆ groups"}, {"frequency_cm-1": 323, "symmetry": "Au (∥ c)", "relative_intensity": 24, "raman_active": false, "kinetic_energy": "Sb 55%, O 39%", "motion": "bends SbO₆ groups"}, {"frequency_cm-1": 330, "symmetry": "Ag", "relative_intensity": null, "raman_active": true, "kinetic_energy": "O 99%", "motion": "turns SbO₆ groups"}, {"frequency_cm-1": 362, "symmetry": "Eu (⊥ c)", "relative_intensity": 100, "raman_active": false, "kinetic_energy": "O 69%, Sb 20%", "motion": "bends SbO₆ groups"}, {"frequency_cm-1": 370, "symmetry": "Ag", "relative_intensity": null, "raman_active": true, "kinetic_energy": "O 98%", "motion": "bends SbO₆ groups"}, {"frequency_cm-1": 422, "symmetry": "Eg", "relative_intensity": null, "raman_active": true, "kinetic_energy": "O 99%", "motion": "bends SbO₆ groups"}, {"frequency_cm-1": 530, "symmetry": "Eg", "relative_intensity": null, "raman_active": true, "kinetic_energy": "O 100%", "motion": "stretches Sb–O antisymmetrically"}, {"frequency_cm-1": 531, "symmetry": "Eu (⊥ c)", "relative_intensity": 65, "raman_active": false, "kinetic_energy": "O 94%", "motion": "stretches Sb–O antisymmetrically"}, {"frequency_cm-1": 556, "symmetry": "Au (∥ c)", "relative_intensity": 33, "raman_active": false, "kinetic_energy": "O 95%", "motion": "stretches Sb–O antisymmetrically"}, {"frequency_cm-1": 677, "symmetry": "Ag", "relative_intensity": null, "raman_active": true, "kinetic_energy": "O 100%", "motion": "stretches Sb–O symmetrically"}]}, "structure": {"cell": {"a": 5.875, "c": 14.126}, "sites": [["Ca", "6c", 0, 0, 0.2755], ["Bi", "3a", 0, 0, 0], ["Sb", "3b", 0, 0, 0.5], ["O", "18f", 0.0304, 0.287, 0.5842]], "relaxed_in": "r²SCAN", "starting_structure": "a calculated one from the Alexandria database"}, "ground_state": {"method": "r²SCAN", "program": "dft", "energy_above_hull_meV_per_atom": 56, "magnetic_order": "none"}, "notes_on_the_results": {"notes": ["The Born charges, as means over directions and each element's atoms, are 2.40 for Ca, 4.67 for Bi, 5.45 for Sb and −2.49 for O. A line's dipole needn't follow from the mean Born charges, since their principal values run from 3.62 to 5.19 for Bi and from −3.85 to −1.65 for O.", "The remaining notes are on the crystal's structure and ground state.", "Without spin–orbit coupling, a wide gap in r²SCAN of an oxide of Bi is typically within about 10% of the measured edge of absorption."]}, "run_times": {"this_property": ["r²SCAN DFPT Γ-point phonons, permittivity and Born charges with their ground state (10 atoms, 4×4×4 k-mesh, further k-points of its own for the field's response): 28 s on 16 vCPUs (Intel Xeon)."]}}